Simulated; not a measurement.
{"formula": "SrCaAu2Al2", "space_group": "P-3m1", "property": "plasma frequency and Fermi velocity", "method": {"name": "r²SCAN", "program": "The DFT code and BoltzTraP2 26.3.1", "known_error": "In our tests on 28 metals, its plasma frequencies missed the measured ones by 13% in the median and were mostly too high, most of all in the magnets Fe and FeSn, at 1.7 and 2.6 times the measured."}, "notes": ["BoltzTraP2 interpolated the bands from 415 irreducible k-points. The sums over the Fermi surface are at 300 K, without spin–orbit coupling. The plasma frequency is Drude's, unscreened. All electrons are taken to have one mean free path λ, which isn't calculated. Correlations that make electrons heavier are left out."], "values": {"plasma_frequency_eV": 4.98, "rms_fermi_velocity_1e5_m_per_s": 6.62, "resistivity_times_mean_free_path_1e-16_ohm_m2": 14.3, "lowest_plasma_frequency_eV": 3.01, "highest_plasma_frequency_eV": 5.72, "resistivity_times_mean_free_path_along_best_axis_1e-16_ohm_m2": 11.2, "resistivity_times_mean_free_path_along_worst_axis_1e-16_ohm_m2": 32.5}, "structure": {"cell": {"a": 4.534, "c": 8.017}, "sites": [["Sr", "1a", 0, 0, 0], ["Ca", "1b", 0, 0, 0.5], ["Au", "2d", "1/3", "2/3", 0.283], ["Al", "2d", "1/3", "2/3", 0.7158]], "relaxed_in": "r²SCAN", "starting_structure": "a calculated one from the Alexandria database"}, "ground_state": {"method": "r²SCAN", "program": "dft", "energy_above_hull_meV_per_atom": 62, "magnetic_order": "none"}, "notes_on_the_results": {"notes": ["The plasma frequency is 5.72 eV in the ab plane and 3.01 along c, with a root mean square of 4.98. On their own k-mesh, these sums have 0.52 states per eV and atom at the Fermi level.", "The resistivity times λ is 11.2 × 10⁻¹⁶ Ω m² in the ab plane and 32.5 along c, with a harmonic mean of 14.3."]}, "run_times": {"this_property": ["r²SCAN single point with band energies, 2 runs (6 atoms, 375 k-points): 13 s (bands at 192 k-points) and 14 s (bands at 72 k-points) on 4 vCPUs (AMD EPYC).", "r²SCAN single point with band energies, 3 runs (6 atoms, 375 k-points): from 8 s to 9 s (both of those: bands at 320 k-points) on 16 vCPUs (AMD EPYC), summing to 25 s.", "BoltzTraP2, band interpolation and Boltzmann transport, 3 runs (6 atoms, 5 bands): from 10 s (72 irreducible k-points) to 11 s (415 irreducible k-points) on 4 vCPUs (AMD EPYC), summing to 31 s.", "Together these used 11 vCPU-minutes."]}}